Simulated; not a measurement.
{"material": "amorphous Al₄₉La₃₄Ba₁₇ oxide", "nominal_atomic_percent": {"Al": 20.29, "Ba": 7.04, "La": 14.08, "O": 58.59}, "how_its_cells_were_made": "The learned potential PET-MAD-S 1.6 cooled 6 melts of about 99 atoms (starting temperature 3800 to 4300 K) at 83 to 95 K/ps, with its pressure corrected to DFT's, to 45% of their starting temperature, and then to 300 K in a few ps. VASP, in r²SCAN+rVV10 without spin, then relaxed each glass's atoms and volume at 0 K. Springs kept the hot anions from pairing. So fast a quench leaves more disorder than a real glass has, and the composition may really crystallise or unmix.", "cell": "Number 1 of 6. One cell's values scatter about the glass's.", "atoms_in_the_cell": {"Al": 20, "Ba": 7, "La": 14, "O": 58}, "structure": {"method": "A learned potential's quench, last relaxed in r²SCAN+rVV10 by our DFT code.", "cubic_cell_side_angstrom": 11.562, "positions_angstrom": {"Al": [[8.26, 10.1, 0.45], [3.2, 8.79, 1.55], [1.55, 5.41, 6.35], [8.01, 2.47, 7.22], [10.18, 0.68, 1.09], [4.03, 9.96, 6.65], [7.72, 7.43, 4.86], [1.21, 1.45, 2.57], [5.93, 5.93, 3.33], [3.09, 6.61, 3.86], [9.81, 3.02, 2.85], [3.16, 0.17, 9.22], [4.85, 6.83, 6.17], [9.82, 9.23, 6.33], [5.97, 10.99, 10.38], [8.1, 4.37, 4.89], [10.49, 6.55, 5.22], [0.41, 1.57, 9.81], [5.58, 1.92, 8.57], [3.21, 11.17, 4.01]], "Ba": [[10.77, 4.19, 7.99], [0.49, 9.52, 3.34], [7.1, 0.16, 4.77], [3.77, 8.5, 9.82], [11.44, 1.21, 5.78], [3.06, 4.08, 8.85], [4.2, 3.12, 5.18]], "La": [[0.26, 10.12, 11.18], [4.4, 0.61, 1.35], [1.25, 8.53, 7.16], [1.14, 6.7, 10.78], [9.46, 7.85, 9.85], [6.86, 8.99, 7.64], [7.19, 3.02, 11.32], [10.57, 4.0, 11.5], [9.17, 0.32, 8.93], [6.71, 5.07, 8.08], [3.53, 4.3, 1.04], [9.29, 6.89, 1.86], [0.66, 5.04, 3.16], [6.16, 6.99, 0.04]], "O": [[8.09, 5.11, 0.14], [3.03, 10.38, 8.08], [7.18, 7.2, 3.22], [5.38, 5.58, 1.73], [1.62, 0.34, 10.03], [6.82, 11.17, 0.35], [2.04, 8.85, 0.2], [11.53, 2.61, 3.17], [0.74, 3.25, 10.03], [6.12, 9.39, 9.74], [8.43, 8.98, 5.26], [9.33, 10.16, 10.58], [6.61, 0.7, 9.34], [4.24, 11.28, 10.57], [4.73, 6.78, 4.39], [3.88, 1.55, 8.45], [8.75, 1.01, 6.64], [0.23, 0.27, 1.69], [10.63, 1.08, 10.94], [10.84, 7.91, 0.39], [10.62, 5.76, 10.02], [8.0, 8.35, 0.47], [6.48, 4.59, 4.31], [4.66, 5.34, 7.04], [5.68, 3.47, 9.51], [11.47, 5.16, 5.6], [8.48, 2.8, 8.94], [2.57, 2.11, 1.7], [10.53, 7.61, 6.6], [6.64, 7.07, 6.21], [10.96, 7.15, 3.64], [8.84, 6.03, 4.87], [3.05, 10.34, 2.43], [4.25, 8.23, 7.06], [10.03, 4.66, 2.27], [3.48, 5.91, 10.81], [0.43, 8.68, 9.31], [0.94, 5.01, 0.86], [11.25, 10.09, 5.82], [9.29, 2.16, 1.42], [9.11, 9.64, 7.88], [6.26, 2.4, 7.01], [4.67, 0.58, 3.8], [1.77, 0.64, 4.04], [8.81, 2.92, 4.23], [2.94, 10.03, 5.3], [5.64, 10.58, 6.49], [8.37, 4.09, 6.61], [7.31, 6.96, 9.17], [9.34, 10.8, 1.64], [2.13, 6.73, 5.32], [2.99, 4.91, 3.33], [5.28, 2.63, 0.82], [2.45, 7.62, 2.63], [1.44, 6.2, 7.94], [2.06, 3.77, 6.43], [4.72, 8.54, 0.79], [11.18, 1.38, 8.27]]}}, "density": {"method": "The volume that VASP's r²SCAN+rVV10 gave after the learned potential's quench.", "known_error": "It was 4% from the measured density (root mean square) in 45 oxide glasses and dense films.", "g_per_cm3": 4.7}, "thermal_conductivity": {"method": "Calculated by the harmonic theory of Allen and Feldman, in r²SCAN+rVV10 without spin, by our plane-wave PAW DFT code. That relaxed the cell's atoms again at its volume, to 0.003 eV/Å, and found its force constants by perturbation theory, at 500 eV and Γ. They were interpolated to 4×4×4 wavevectors, with the long-ranged forces of the Born charges. A mode's diffusivity sums its couplings to the others by the heat flux, and we gave that sum's delta function a Gaussian's standard deviation of 1 meV, which is four spacings of the lower half of the modes. The modes have Bose–Einstein statistics, and the structure is frozen at every temperature. Anharmonicity, the long free paths of sound waves, any electrons' heat and a film's interfaces are left out.", "known_error": "It usually reads low, and it failed its check on films. For about 55 bulk oxide glasses at room temperature, it gave a median 0.8 of the measured value, and 0.65 to 1.1 for eight in ten. About a quarter of those were measured as diffusivities, which we multiplied by our own heat capacities. For 19 oxide and nitride films the median was 0.8 too, but that range was 0.5 to 1.6, and it predicted the changes between one laboratory's films no better than assuming none. In–Zn and In–Ga–Zn oxides read 0.45 to 0.75, and no oxide of Hf or Zr could be checked. Other temperatures are nearly unchecked, and the cold values can be much lower still, as Si₃N₄'s was at 100 K.", "at_300_k_w_per_m_k": 0.68, "along_x_y_and_z_at_300_k_w_per_m_k": [0.734, 0.67, 0.635], "by_temperature_w_per_m_k": {"100 K": 0.352, "150 K": 0.484, "200 K": 0.574, "250 K": 0.636, "300 K": 0.68, "400 K": 0.734, "500 K": 0.764, "600 K": 0.783}}, "dielectric_response": {"method": "Perturbation theory in r²SCAN+rVV10 by our DFT code, on a shifted 2×2×2 mesh, with the ions' part from the harmonic modes at Γ. One soft mode can dominate that part in a cell.", "known_error": "These weren't themselves checked against measurements. In 356 oxide cells both constants were a median 2% above those of a method in VASP, whose static constant erred by about 25% against measured oxides. That one was 1.6 to 1.8 times too high for five of nine films with much La or Zr, and only 0.4 to 0.6 of the four highest measured constants, those of Nb₂O₅, SrTa₂O₆, LaLuO₃ and a bismuth borate.", "electronic_dielectric_constant": 3.33, "static_dielectric_constant": 15.6, "mean_born_charges_e": {"Al": 2.55, "Ba": 2.66, "La": 3.89, "O": -2.14}}, "run_times": ["r²SCAN+rVV10 relaxation, perturbation theory with a field and Allen–Feldman sums in our DFT code (99 atoms): 551 s on 16 vCPUs (AMD EPYC)."]}